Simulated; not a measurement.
{"formula": "CsPu2F7", "space_group": "Cmmm", "property": "band gap", "method": {"name": "HSE06, without phonons or spin–orbit coupling", "program": "dft", "known_error": "We have no test on such magnets, and in our tests on four magnetic dioxides of actinides HSE06 missed the measured gap by 0.3 eV on average."}, "notes": ["Whether the gap is direct is judged in the zone of the magnetic cell, which is twice as large as the crystal's primitive cell and folds its bands.", "Spin–orbit coupling, which is left out, splits a partly filled f shell, and may change this gap markedly.", "The remaining notes are on the crystal's structure and ground state.", "A partly filled 5f shell has several states in r²SCAN, and a calculation can end in one that is up to 0.1 eV per atom above the lowest, with another gap and another ranking of the magnetic orders.", "r²SCAN puts the filled 5f levels of plutonium too high and the empty ones too low, so the real gap may be much wider than r²SCAN's, as it was by 1.5 to 2 eV in our tests of three dioxides.", "r²SCAN can choose the wrong magnetic order, or give one to a crystal that really has none."], "caution": "The crystal's structure or ground state is in some doubt; see the notes after the results.", "structure": {"cell": {"a": 7.347, "b": 12.146, "c": 4.573}, "sites": [["Cs", "2a", 0, 0, 0], ["Pu", "4j", 0, 0.3096, 0.5], ["F", "2c", 0.5, 0, 0.5], ["F", "4i", 0, 0.2985, 0], ["F", "8q", 0.1869, 0.1485, 0.5]], "relaxed_in": "r²SCAN", "starting_structure": "a calculated one from the Alexandria database"}, "values": {"band_gap_eV": 3.89, "gap_type": "direct", "least_direct_gap_eV": 3.89, "band_gap_with_spin_orbit_eV": null}, "ground_state": {"method": "r²SCAN", "program": "dft", "energy_above_hull_meV_per_atom": 50, "band_gap_eV": 1.24, "band_gap_with_spin_orbit_eV": 0.97, "magnetic_order": "antiferromagnetic"}, "notes_on_the_results": {"notes": ["HSE06 with spin–orbit coupling isn't set up here for magnets. The change that the coupling makes in r²SCAN would leave a gap of 3.62 eV, but what it does to this partly filled shell there needn't hold in HSE06.", "The remaining notes are on the crystal's structure and ground state.", "The ground state's moments on plutonium are the spins alone, without the orbital moments that spin–orbit coupling brings. The real moments on plutonium, and their order, may be quite different, or they may vanish."]}, "run_times": {"this_property": ["HSE06 single point with band energies, 2 runs (20 atoms, 3×3×3 k-mesh, bands at 5 k-points, spin-polarised): 4.9 to 11 min each on 16 vCPUs.", "PBEsol+U single point, 2 runs (20 atoms, 2×2×2 k-mesh, spin-polarised): 15 to 18 s each on 4 vCPUs (Intel Xeon).", "PBEsol+U search for the lowest filling of the orbitals (20 atoms, 2×2×2 k-mesh, spin-polarised, light settings): 65 s on 4 vCPUs (Intel Xeon).", "Together these used 4.2 vCPU-hours."]}}